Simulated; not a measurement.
{"formula": "Au2GaGe", "space_group": "R3m", "property": "Mössbauer parameters", "of": {"nucleus": "197Au"}, "method": {"name": "r²SCAN", "program": "dft", "known_error": "Those of linear gold(I) were 11 to 38% too small, and those of square-planar gold(III) up to 1.9 mm/s off, most of all where the measured one is near zero."}, "notes": ["Spin–orbit coupling is left out, which can move the gradients at and beside Au. In our tests it moved some heavy elements' by next to nothing, and Bi's in Bi₂Se₃ by over half.", "The line was fitted to shifts from −1.47 to +2.45 mm/s, so one outside that range may be further off."], "values": {"sites": {"Au1": {"isomer_shift_mm_per_s": null, "quadrupole_splitting_mm_per_s": -0.88, "Vzz_1e21_V_per_m2": -8.3, "asymmetry": 0, "Vzz_axis": "along c"}, "Au2": {"isomer_shift_mm_per_s": null, "quadrupole_splitting_mm_per_s": -0.89, "Vzz_1e21_V_per_m2": -8.41, "asymmetry": 0, "Vzz_axis": "along c"}}}, "structure": {"cell": {"a": 3.791, "c": 18.573}, "sites": [["Au", "3a", 0, 0, 0], ["Au", "3a", 0, 0, 0.162], ["Ga", "3a", 0, 0, 0.4137], ["Ge", "3a", 0, 0, 0.583]], "relaxed_in": "r²SCAN", "starting_structure": "a calculated one from the Alexandria database"}, "ground_state": {"method": "r²SCAN", "program": "dft", "energy_above_hull_meV_per_atom": 147, "magnetic_order": "none"}, "notes_on_the_results": {"notes": ["The parameters are for atoms at rest. Velocities are for the γ ray of 77.3 keV. The splitting has the sign of eQVzz, for the ground level's tabulated quadrupole moment Q of +547 mb (Stone, IAEA, INDC(NDS)-0833, 2021). A site's number counts its element's sites in the structure's order.", "At Au1 the isomer shift comes out as +4.34 mm/s.", "At Au2 the isomer shift comes out as +4.17 mm/s.", "By Löwdin's projections in the DFT code, Au1's d orbitals hold 9.56 electrons, and dxy + dx²−y² − (dxz + dyz)/2 − dz² is +0.02, with z along the axis of Vzz; Au2's d orbitals hold 9.59 electrons, and dxy + dx²−y² − (dxz + dyz)/2 − dz² is +0.04, with z along the axis of Vzz. These counts move charge from anions to cations, so they compare only between sites with like neighbours, and to about 0.03 electron. A positive imbalance makes Vzz more positive, but uneven p orbitals, which aren't counted, often outweigh it.", "The isomer shift is against a source in Pt, from the density at the nucleus by a straight line that is fitted to the measured shifts of 12 sites. It misses those by nearly a fifth of their range, so the shift isn't given as a value."]}, "run_times": {"this_property": ["r²SCAN single point with electric field gradients (4 atoms, 13,500 k-points): 3.3 min on 4 vCPUs (Intel Xeon).", "r²SCAN single point with electric field gradients on a coarser k-mesh as a check (4 atoms, 5,324 k-points): 17 s on 4 vCPUs (AMD EPYC).", "r²SCAN single point (4 atoms, 2,916 k-points): 54 s on 4 vCPUs (Intel Xeon).", "Together these used 18 vCPU-minutes."]}}